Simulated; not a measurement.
{"formula": "Li2IrO3", "space_group": "C2/m", "property": "the electronic and static permittivities, Born charges and optical vibrations at Γ", "method": {"name": "the dielectric response, starting from the crystal as relaxed in r²SCAN", "program": "our DFT code", "as_run": ["In r²SCAN the gap is under 0.3 eV, so the crystal was relaxed again in PBEsol+U, with a U of 2.5 eV on Ir. Its cell is then 0.4% smaller, and its gap on the k-mesh is 0.15 eV."], "in_general": "Perturbation theory gives the electronic permittivity and, except in most magnets, the Born charges. Where it can't take the ground state's functional, another stands in. Harmonic vibrations give the ions' part. Against measurements, r²SCAN's electronic permittivity was typically 5% off (HSE06's 2%), at worst 31% high or 66% low, and the top frequency 3%. Across 120 crystals, r²SCAN's static permittivity was typically 4% off below 20, and 21% above. Our DFT code gives the electrons' response and force constants. A repeat uses VASP. Our own scripts take slopes where runs give only forces or Berry phases, impose symmetry and sum rules, find the modes, and apply Gonze and Lee's formulas.", "caveats": ["In our tests on other crystals, without a U, PBEsol's electronic permittivity was typically 10% above measurement, and more at narrow gaps.", "In our tests r²SCAN's ε∞ was 7% above measurement in GaAs, but 29% in Cu₂O, whose band edge has d states."]}, "caution": "Some of these results are doubtful; see the notes after them.", "values": {"electronic_permittivity": null, "static_permittivity": null, "refractive_index": null, "birefringence": null, "lowest_optical_vibration_at_Γ_in_cm⁻¹": null, "highest_vibration_at_Γ_without_the_longitudinal_shift_in_cm⁻¹": null, "highest_vibration_at_Γ_with_the_longitudinal_shift_in_cm⁻¹": null}, "structure": {"cell": {"a": 5.051, "b": 8.872, "c": 5.097, "beta": 108.97}, "sites": [["Li", "2a", 0, 0, 0], ["Li", "2d", 0, 0.5, 0.5], ["Li", "4g", 0, 0.3426, 0], ["Ir", "4h", 0, 0.17, 0.5], ["O", "4i", 0.2334, 0, 0.7318], ["O", "8j", 0.25, 0.1702, 0.2613]], "relaxed_in": "r²SCAN", "starting_structure": "a calculated one from the Open Quantum Materials Database"}, "notes_on_the_results": {"notes": ["In r²SCAN the gap is under 0.3 eV, so the crystal was relaxed again in PBEsol+U, with a U of 2.5 eV on Ir. Its cell is then 0.4% smaller, and its gap on the k-mesh is 0.15 eV. In our tests on other crystals, without a U, PBEsol's electronic permittivity was typically 10% above measurement, and more at narrow gaps.", "This tool's values are printed only as calculated, and are too unsure to count as results. In PBEsol+U the least direct gap is only 0.16 eV, under our limit of 0.3 eV, below which the response to a field may not be converged.", "Our DFT code calculated the response to a field and the vibrations at Γ by perturbation theory in PBEsol+U, for the relaxed crystal, in its magnetic order and averaged over that order's domains. The k-mesh may be coarse for the vibrations. It wasn't refined further, since a small error in their forces would change the static permittivity by under 4%.", "Electronic permittivity ε∞, with the ions held: 22.23 along b, and from 8.44 to 68.91 in the plane of a and c, with a mean of 33.19. Well below the gap and above the vibrations, the mean gives a refractive index of 5.761, and the birefringence is 5.397. In PBEsol+U, whose gaps are usually too narrow, the least direct gap is only 0.16 eV, so the index and the figures that follow from it may be too large. In our tests r²SCAN's ε∞ was 7% above measurement in GaAs, but 29% in Cu₂O, whose band edge has d states.", "Born charges in e, as means over directions: Li1 +1.36 (principal values +0.96, +1.36 and +1.75), Li2 +0.78 (principal values +0.27, +1.02 and +1.04), Li3 +1.34 (principal values +1.11, +1.15 and +1.76), Ir +3.45 (principal values +1.69, +3.59 and +5.05), O1 −2.76 (principal values −5.42, −2.03 and −0.84), O2 −1.54 (principal values −2.78, −1.74 and −0.12).", "Static permittivity, with the ions free and the cell held: 39.6 along b, and from 17.8 to 79.7 in the plane of a and c, with a mean of 45.7. Of the 12.5 that the ions add to the mean, 2.34 comes from the vibration at 199 cm⁻¹ (kinetic energy 94% Li), 2.00 from that at 416 cm⁻¹ (66% O and 34% Li) and 1.52 from that at 207 cm⁻¹ (94% Li). The polar vibrations' mean frequency, weighted by what each adds and taken over inverse squares, is 284 cm⁻¹.", "Optical vibrations at Γ, without the longitudinal shift, run from 167 to 615 cm⁻¹, and number 33. The lowest one's kinetic energy is 91% Ir, and the highest one's 100% O. With the field that a long polar wave brings, the polar vibrations reach 575 cm⁻¹ at most, so the highest frequency is still the 615 of one that isn't polar."], "on_the_method": {"caveats": ["This tool's values are printed only as calculated, and are too unsure to count as results.", "Our DFT code calculated the response to a field and the vibrations at Γ by perturbation theory in PBEsol+U, for the relaxed crystal, in its magnetic order and averaged over that order's domains. The k-mesh may be coarse for the vibrations. It wasn't refined further, since a small error in their forces would change the static permittivity by under 4%.", "In PBEsol+U, whose gaps are usually too narrow, the least direct gap is only 0.16 eV, so the index and the figures that follow from it may be too large."]}}, "run_times": {"this_calculation": ["Our DFT code, PBEsol+U single point, 12 runs (24 atoms, spin-polarised): from 10 s (30 k-points, light settings) to 62 s (48 k-points) on 4 vCPUs (Intel Xeon), summing to 6.4 min.", "Our DFT code, PBEsol+U single point, 2 runs (24 atoms, spin-polarised): 17 s (210 k-points) and 30 s (240 k-points) on 16 vCPUs.", "Our DFT code, PBEsol+U search for the lowest filling of the orbitals, 2 runs (24 atoms, 18 k-points, spin-polarised, light settings): 10 to 39 s each on 4 vCPUs (Intel Xeon).", "Our DFT code, PBEsol+U relaxation (24 atoms, 96 k-points, spin-polarised, 7 steps): 20 s on 16 vCPUs (AMD EPYC).", "Our DFT code, PBEsol+U single point with band energies, 3 runs (24 atoms, 210 k-points, spin-polarised): from 25 s (bands at 30 k-points) to 70 s (bands at 106 k-points) on 16 vCPUs, summing to 2.3 min.", "Our DFT code, PBEsol+U DFPT Γ-point phonons, permittivity and Born charges with their ground state (24 atoms, 210 k-points, 1,344-point k-mesh for the field's response in a reduced basis, spin-polarised): 32 min on 32 vCPUs (AMD EPYC).", "Together these used 18 vCPU-hours."]}}